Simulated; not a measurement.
{"fragment": "CH3C(CH)CH", "formula": "C4H5", "face": "Al₃Sc(111)", "about": "Part of a network of reactions for the thermal atomic layer deposition of Al3Sc on itself. The slab was cut from the crystal at rev-vdW-DF2's lattice (a = 4.094 Å), and is 7.3 Å thick, with its lowest 50% of atoms held and Al and Sc outermost. In rev-vdW-DF2 it had the lowest surface energy of 9 endings of 5 low-index faces that aren't polar, each in its smallest cell, at chemical potentials midway between those of the film's equilibria with its two neighbouring solids. In rev-vdW-DF2's tests of this slab with Cl, CO and an adatom, a finer k-mesh than the energies' moved an energy of adsorption by up to 0.03 eV (2.3%), a wider cell (where the site was the same) by 0.04 eV (2.8%), and more held layers by 0.11 eV (7.6%), where the percentages are of those energies' mean size.", "method": "Plane-wave PAW DFT. rev-vdW-DF2 made the structures and vibrations, from starts that learned potentials proposed, and r²SCAN+rVV10, optB88-vdW and RPBE are single points on those structures. optB88-vdW is close kin to rev-vdW-DF2, so their agreement shows little, and RPBE has no dispersion, so it binds large fragments too weakly. A star marks what is adsorbed. Each fragment is alone in its cell on a clean face, where a film that grows is crowded and rough. Energies are electronic, with no zero-point energy unless they say so. The slab is Al48Sc16, with its lowest 32 atoms held, in a cell of 1.16 nm² by 25 Å, with a dipole correction. Its k-mesh is 2×2 shifted for structures and 3×3 shifted for energies, which are extrapolated from a Gaussian smearing of 0.2 eV. Each energy had a search for lower electronic states. rev-vdW-DF2's also tested for a magnet, and the other methods have spin only where it found one. Free molecules and solids were relaxed in rev-vdW-DF2 too, in cells and meshes of their own, and each method has one cutoff for them and the slab. Atoms count as bonded within 1.22 times the sum of their covalent radii plus 0.1 Å, and hollows of different stacking aren't told apart. Wavenumbers are with the slab held still, so by the reduced mass the stretch of a bond to one of its atoms is too low, by up to about half where that atom is much the lighter.", "search": "The learned potential PET-MAD relaxed 112 starts, which were made by docking it at random sites. It then tried 64 changes to the lowest. Another learned potential relaxed 144 more starts. DFT relaxed 4 of the proposed structures.", "known_errors": ["Against 9 binding energies of H, O and small molecules on Ru, Rh and Ir, derived from measurements, the mean absolute error was 0.33 eV (29% of the mean size) in rev-vdW-DF2, 0.49 (43%) in r²SCAN+rVV10, 0.33 (29%) in optB88-vdW and 0.29 (25%) in RPBE. In rev-vdW-DF2, all of them were too strong. RPBE's error is mostly that of NH₃ and two alkanes, which it binds too weakly or not at all. In rev-vdW-DF2, 7 differences between them of over 0.2 eV (0.61 on average) were 25% off, and 100% had the right sign. So rev-vdW-DF2 missed our pass mark (0.2 eV and 25%, with differences under 50% off and 85% right in sign). Trends between faces are barely tested. No measured case had a halogen, a precursor or a large ligand, or was on Mo or a compound.", "A random 75 early fragments were searched again, about three times as hard and from another seed. In rev-vdW-DF2 that found a state over 0.1 eV lower (3% of a mean formation energy) in 6 of them, by at most 0.8 eV. The larger ones among them had had about 50 to 65 starts on PET-MAD, where later ones have 112."], "first_starts_that_became_something_else_on_PET-MAD": {"cyclo[C(CH3)CHCH]*": 16}, "formation_energy_eV": {"reaction": "4 CH4(g) → CH3C(CH)CH* + 5.5 H2(g)", "rev-vdW-DF2": 3.08, "r²SCAN+rVV10": 3.49, "optB88-vdW": 3.02, "RPBE": 4.36, "range": "1.34 eV, 38% of their mean size (0.47 eV without RPBE)", "signs": "agree"}, "in_rev-vdW-DF2": {"bonded": "C to 1 Al and 1 Sc; C to 1 Sc; C to 2 Al and 1 Sc", "bonds_to_the_slab_Å": {"C1–Al(s)": [2.03], "C1–Sc(s)": [2.37], "C3–Sc(s)": [2.44], "C4–Al(s)": [2.03, 2.44], "C4–Sc(s)": [2.35]}, "own_bonds_Å": {"C1–H2": 1.1, "C1–C3": 1.41, "C3–C4": 1.44, "C4–H5": 1.1, "C3–C6": 1.51, "C6–H7": 1.1, "C6–H8": 1.1, "C6–H9": 1.1}, "bader_charge_e": -2.09, "bader_charges_e": {"C1": -0.96, "H2": 0.0, "C3": -0.07, "C4": -1.11, "H5": 0.0, "C6": 0.02, "H7": 0.01, "H8": 0.01, "H9": 0.01}, "work_function_eV": {"clean": 4.43, "with_it": 4.11}, "d_band_centre_of_the_bonded_atoms_when_clean_eV": 1.95, "largest_move_of_a_slab_atom_Å": 0.12, "wavenumbers_cm-1": "66 98 104 244 253 303 324 548 565 608 700 751 877 983 1005 1070 1098 1279 1335 1350 1424 1435 2925 2930 2965 2979 3022", "poses_and_their_eV_above_it_on_the_structures_mesh": [["C to 1 Al and 1 Sc; C to 1 Sc; C to 2 Al and 1 Sc", 0.0], ["C to 2 Al and 1 Sc (×2); C to 1 Al", 0.1], ["C to 1 Al and 1 Sc; C to 1 Sc; C to 2 Al and 1 Sc", 0.13]], "structure_Å": "C1 0.00 0.00 1.51; H2 -0.59 -0.68 2.15; C3 0.35 1.23 2.10; C4 1.17 2.18 1.40; H5 1.53 3.00 2.04; C6 -0.22 1.63 3.45; H7 -0.91 2.48 3.34; H8 -0.77 0.80 3.92; H9 0.58 1.95 4.13; Sc(s) -0.52 1.61 -0.15; Al(s) 0.97 -0.94 0.00; Al(s) 2.47 1.61 -0.05; Al(s) 0.86 4.14 -0.02"}, "run_times": ["a search for a fragment's poses with the learned potential PET-MAD (73 atoms): 344 s on 16 vCPUs (AMD EPYC).", "relaxations with a learned potential, and not DFT (73 atoms): 13 s on one shared H100.", "rev-vdW-DF2 relaxation of a slab, 5 runs (64 to 73 atoms): 17 to 107 s each on 16 vCPUs (AMD EPYC, Intel Xeon).", "rev-vdW-DF2 single point on a slab, with a search for lower electronic states, 3 runs (64 to 73 atoms): 14 to 320 s each on 16 vCPUs (AMD EPYC, Intel Xeon).", "r²SCAN+rVV10 single point on a slab, with a search for lower electronic states, 2 runs (64 to 73 atoms): 59 to 110 s each on 16 vCPUs (AMD EPYC, Intel Xeon).", "optB88-vdW single point on a slab, with a search for lower electronic states, 2 runs (64 to 73 atoms): 23 to 65 s each on 16 vCPUs (AMD EPYC, Intel Xeon).", "RPBE single point on a slab, with a search for lower electronic states, 2 runs (64 to 73 atoms): 12 to 75 s each on 16 vCPUs (AMD EPYC, Intel Xeon).", "rev-vdW-DF2 force constants of an adsorbate by finite differences in the DFT code, 2 runs (73 atoms): 239 to 247 s each on 16 vCPUs (AMD EPYC)."]}